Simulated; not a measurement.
{"formula": "SrYCr2O8", "space_group": "F222", "property": "Bader charges", "method": {"name": "r²SCAN+U (U = 1 eV on Cr), with Bader's analysis of the density", "program": "our DFT code", "known_error": "In our tests on over 100 crystals, our DFT code's and VASP's mean charges of an element differed by 0.01 e in the median, and by about 0.3 e at most, in perchlorates, where our DFT code's match a calculation with all the electrons."}, "notes": ["Sites are numbered by element in the order of the structure's list, and are given only where an element's atoms differ by 0.05 e or more.", "A Bader charge is not an oxidation state: in a salt it's usually smaller, and in an alloy it also counts how the atoms share the space.", "Our own script averages the atoms' charges, and gives any maximum of the density on a bond between two like atoms of a non-metal or metalloid to those atoms.", "The remaining notes are on the crystal's structure and ground state.", "r²SCAN+U can choose the wrong magnetic order, or give one to a crystal that really has none.", "With a U, an order of the d orbitals can distort a crystal far more than it really does."], "caution": "The crystal's structure or ground state is in some doubt; see the notes after the results.", "structure": {"cell": {"a": 6.352, "b": 10.223, "c": 10.354}, "sites": [["Sr", "4a", 0, 0, 0], ["Y", "4c", 0.25, 0.25, 0.25], ["Cr", "4b", 0, 0, 0.5], ["Cr", "4d", 0.25, 0.25, 0.75], ["O", "16k", 0.0855, 0.1632, 0.8364], ["O", "16k", 0.158, 0.0928, 0.404]], "relaxed_in": "r²SCAN+U (U = 1 eV on Cr)", "starting_structure": "a calculated one from the Alexandria database"}, "values": {"mean_charges_e": {"Sr": 1.66, "Y": 2.33, "Cr": 2.16, "O": -1.04}, "charges_of_unlike_sites_e": {"Cr1": 2.12, "Cr2": 2.21, "O1": -0.98, "O2": -1.1}, "mean_basin_volumes_Å3": {"Sr": 15.1, "Y": 12.6, "Cr": 7.3, "O": 15.7}}, "ground_state": {"method": "r²SCAN+U", "program": "our DFT code", "energy_above_hull_meV_per_atom": 54, "magnetic_order": "ferromagnetic", "kind_of_order_is_decided_in_this_method": false}, "notes_on_the_results": {"notes": ["The remaining notes are on the crystal's structure and ground state.", "The crystal's structure is within 0.1 Å of space group I-4m2.", "The crystal's relaxation began in space group I-4m2 with 12 atoms in the primitive cell, and didn't keep that symmetry.", "The magnetic order is undecided, since the lowest states are too close to rank with confidence.", "In our tests on oxides of tetravalent or pentavalent Cr, so narrow a gap in r²SCAN with a U was typically a quarter of HSE06's. So it may be several times too narrow, though the only one that we could set against measurement was too wide."]}, "run_times": {"this_property": ["Our DFT code, r²SCAN+U single point with Bader charges (12 atoms, 6×6×6 k-mesh, spin-polarised): 94 s on 4 vCPUs (AMD EPYC)."]}}